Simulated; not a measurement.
{"formula": "SrGeWO6", "space_group": "P312", "property": "band gap under pressure", "method": {"name": "r²SCAN, from cells of slightly less and more volume with the shape and atoms relaxed, at 0 K", "program": "dft", "known_error": "In our tests of r²SCAN on nine mostly stiff crystals without moments, the gap's dE/d ln V was on average 1.0 eV from the measured one and its dE/dP 7 meV per GPa, though a soft crystal's error per GPa can be many times that."}, "notes": ["The slopes leave out spin–orbit coupling, which can change them.", "The remaining notes are on the crystal's structure and ground state.", "In a wide-gap oxide of Ti, V, Nb, Ta, Mo or W, the gap in r²SCAN is typically 0 to 15% below the measured edge of absorption, by our tests."], "caution": "Some of these results are doubtful; see the notes after them.", "structure": {"cell": {"a": 5.102, "c": 5.355}, "sites": [["Sr", "1a", 0, 0, 0], ["Ge", "1d", "1/3", "2/3", 0.5], ["W", "1f", "2/3", "1/3", 0.5], ["O", "6l", 0.0035, 0.3885, 0.6994]], "relaxed_in": "r²SCAN", "starting_structure": "a calculated one from the Open Quantum Materials Database"}, "values": {"gap_slope_with_pressure_meV_per_GPa": 9.8, "gap_slope_with_log_volume_eV": -0.96, "least_direct_gap_slope_with_log_volume_eV": -0.18, "hydrostatic_bulk_modulus_GPa": 98.6}, "ground_state": {"method": "r²SCAN", "program": "dft", "energy_above_hull_meV_per_atom": 90, "band_gap_eV": 3.01, "band_gap_with_spin_orbit_eV": 2.97, "magnetic_order": "none"}, "notes_on_the_results": {"notes": ["With 2% less and more volume (steps of 0.02 in ln V), and the shape and atoms relaxed, the pressure changes by +2.06 and −1.89 GPa, which is a bulk modulus of 98.6 GPa. Each 1% of volume changes a by 0.16% and c by 0.68%.", "The r²SCAN gap changes by +18 meV when squeezed and by −20 meV when stretched, so dE/d ln V is −0.96 eV and dE/dP is 9.8 meV per GPa.", "The least direct gap changes by +2 meV when squeezed and by −5 meV when stretched, so its dE/d ln V is −0.18 eV and its dE/dP is 1.9 meV per GPa. The two sides differ, so that slope is rough.", "A slope of under 1 eV in the volume is within the method's error, so even its sign is unsure."]}, "run_times": {"this_property": ["r²SCAN relaxation in a fixed cell, 5 runs (9 atoms, 448 k-points): from 6 s (2 steps) to 16 s (3 steps) on 16 vCPUs, summing to 51 s.", "r²SCAN single point with band energies, 3 runs (9 atoms, bands at 36 k-points): from 9 s to 11 s (both of those: 81 k-points) on 4 vCPUs, summing to 30 s.", "Together these used 16 vCPU-minutes."]}}